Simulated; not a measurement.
{"material": "Ca(001) on N-ended Ta₂N(0001) (ε-Fe₂N structure)", "family": "metal films on conducting carbides and nitrides", "design": {"metal": "Ca(001)", "substrate": "Ta2N(0001):N"}, "interface": "Ca(001) on N-ended Ta₂N(0001) (ε-Fe₂N structure)", "metal_structure": "fcc", "model": "A clean film on a clean face, at 0 K. It is strained to a common cell with at least six of its atoms to a layer, and never to a smaller one or a multiple of that, even where the two lattices match, so it usually meets the face at many different sites. The work of adhesion is the work to part them, or twice the metal's surface energy if that is less. The contact angle follows from it by the Young–Dupré equation.", "method": "r²SCAN+rVV10 with PAW at 450 eV, in the DFT code. The learned potential PET-MAD searched for the face's reconstruction and the film's placing, and DFT relaxed the lowest that it found, with the ceramic's lower half held and the film's outer layers rigid. There is no dipole correction. Each material's crystal and surface energy, and an insulator's band edges, were calculated once beforehand, and aren't among this design's timed runs.", "check_against_measurements": {"summary": "The work of adhesion was compared with published wetting, mostly read at second hand (Samsonov 1980, Xiao 1996, Nicholas 1998, Frage 2002, and others). Nearly all is of liquid drops, whose works were divided by 0.78, the median ratio of the liquids' measured tensions to the calculated surface energies. Only six pairs on these crystals were scored, too few for a verdict. Changes between Ag, Cu, Co and Ni on TiN were 0.89 J/m² off, against 1.68 for predicting none. The one change of substrate was 2.7 J/m² off, against a single doubtful angle for Co on ZrN, so the least change is supported only for a change of metal. On TiN and TiC, Ag, Cu, Co and Sn came out 0.5 to 1.2 J/m² too high. Pairs that reacted in the laboratory or were disputed were left out, though some are allowed here, such as Co on TiC. The angle was not scored, and the height is unchecked. Those six are all on the rock salt structure. Two that were found later, Cu on Mo₂C and Ag on Ti₂SnC, were missed by 0.1 and 0.2 J/m². The second was calculated to wet fully, so its value is just twice silver's surface energy. The other structures are unchecked, as are films of Sb, Bi and compounds.", "properties": {"work of adhesion": {"bar": "missed, with an error in a change of 1.30 J/m² where at most 0.45 was allowed, on 4 independent changes where 8 were needed", "least_change_taken_as_resolved": "1.5 J/m²"}}}, "warnings": ["This face's ending names its highest atoms, or an ionic crystal's highest cation, which needn't make up its whole outer plane.", "To fit the cell, the film is strained by over 7% in one direction, far more than a thick film would hold. The work to part is that strained film's, while the metal's surface energy, which sets the contact angle and caps the work of adhesion, is the unstrained one."], "caution": "Some of these results are doubtful; see the notes after them.", "work_of_adhesion_J_per_m2": 1.1, "work_to_part_J_per_m2": 2.17, "work_to_part_before_sides_relax_J_per_m2": 2.92, "work_to_part_by_PET_MAD_J_per_m2": 2.37, "given_back_as_sides_relax_J_per_m2": {"film": 0.25, "ceramic": 0.5}, "contact_angle_degrees": 0, "metal_surface_energy_J_per_m2": 0.55, "ceramic_surface_energy_mean_of_both_faces_J_per_m2": 3.24, "first_layer_above_highest_ceramic_atom_angstrom": 1.67, "first_layer_to_nearest_ceramic_atom": {"Ca–Ta": {"least_angstrom": 3.07, "mean_angstrom": 3.15, "film_atoms": 8, "film_atoms_near_the_least": 8, "near_means_within_angstrom": 0.35}, "Ca–N": {"least_angstrom": 2.24, "mean_angstrom": 2.33, "film_atoms": 8, "film_atoms_near_the_least": 8, "near_means_within_angstrom": 0.35}}, "in_the_top_angstrom_of_a_cell_of_the_bare_face": "2 N and 3 Ta", "area_angstrom2": 120.7, "film_principal_strains": [0.0638, -0.0787], "angle_as_laid_between_film_shortest_in_plane_bond_and_face_shortest_repeat_degrees": 8.9, "k_mesh": [5, 1, 1], "crystals": ["Ta₂N is indexed in P-31m, with a = 5.279 Å, c = 4.921 Å, as DFT relaxed it. It started from the Materials Project's entry mp-1079438, which PET-MAD relaxed first."], "structure_relaxed_by_PET_MAD": {"cell_angstrom": [[5.279, 0.0, 0.0], [2.639, 22.858, 0.0], [0.0, 0.0, 29.899]], "elements": ["Ta", "Ta", "Ta", "Ta", "Ta", "Ta", "Ta", "Ta", "Ta", "Ta", "Ta", "Ta", "Ta", "Ta", "Ta", "N", "N", "N", "N", "N", "Ta", "Ta", "Ta", "Ta", "Ta", "Ta", "Ta", "Ta", "Ta", "Ta", "Ta", "Ta", "Ta", "Ta", "Ta", "N", "N", "N", "N", "N", "N", "N", "N", "N", "N", "Ta", "Ta", "Ta", "Ta", "Ta", "Ta", "Ta", "Ta", "Ta", "Ta", "Ta", "Ta", "Ta", "Ta", "Ta", "N", "N", "N", "N", "N", "Ta", "Ta", "Ta", "Ta", "Ta", "Ta", "Ta", "Ta", "Ta", "Ta", "Ta", "Ta", "Ta", "Ta", "Ta", "N", "N", "N", "N", "N", "N", "N", "N", "N", "N", "Ca", "Ca", "Ca", "Ca", "Ca", "Ca", "Ca", "Ca", "Ca", "Ca", "Ca", "Ca", "Ca", "Ca", "Ca", "Ca", "Ca", "Ca", "Ca", "Ca", "Ca", "Ca", "Ca", "Ca", "Ca", "Ca", "Ca", "Ca", "Ca", "Ca", "Ca", "Ca"], "positions_angstrom": [[1.722, 2.978, 5.5], [4.362, 7.549, 5.5], [1.722, 12.121, 5.5], [4.362, 16.693, 5.5], [7.001, 21.264, 5.5], [4.36, 1.595, 5.501], [1.721, 6.167, 5.501], [4.36, 10.738, 5.501], [7.0, 15.31, 5.501], [4.36, 19.882, 5.501], [4.482, 22.858, 5.504], [4.483, 4.571, 5.504], [1.843, 9.143, 5.504], [4.482, 13.714, 5.504], [7.122, 18.286, 5.504], [0.001, 0.0, 6.625], [2.64, 4.572, 6.625], [5.28, 9.144, 6.625], [2.64, 13.715, 6.625], [5.28, 18.287, 6.625], [0.874, 1.514, 7.87], [3.513, 6.085, 7.87], [6.152, 10.657, 7.87], [3.513, 15.229, 7.87], [6.152, 19.8, 7.87], [3.513, 3.058, 7.87], [6.152, 7.63, 7.87], [3.513, 12.202, 7.87], [6.152, 16.774, 7.87], [3.513, 21.345, 7.87], [3.531, 0.0, 7.868], [0.892, 4.572, 7.868], [3.531, 9.143, 7.868], [6.171, 13.715, 7.868], [3.531, 18.287, 7.868], [2.639, 1.524, 9.115], [5.279, 6.096, 9.115], [2.639, 10.667, 9.115], [5.279, 15.239, 9.115], [2.639, 19.811, 9.115], [5.279, 3.048, 9.115], [2.64, 7.62, 9.115], [5.279, 12.191, 9.115], [2.639, 16.763, 9.115], [5.279, 21.335, 9.115], [1.753, 3.036, 10.369], [4.4, 7.619, 10.395], [1.754, 12.182, 10.339], [4.394, 16.764, 10.382], [7.038, 21.326, 10.359], [4.394, 1.532, 10.366], [1.756, 6.097, 10.358], [4.402, 10.656, 10.389], [1.754, 15.252, 10.362], [4.4, 19.806, 10.386], [1.76, -0.006, 10.359], [4.396, 4.573, 10.362], [1.786, 9.138, 10.4], [4.389, 13.72, 10.354], [7.059, 18.288, 10.389], [-0.004, 0.008, 11.54], [2.624, 4.558, 11.545], [5.3, 9.136, 11.588], [2.626, 13.729, 11.535], [5.294, 18.297, 11.572], [0.924, 1.532, 12.784], [3.484, 6.107, 12.762], [6.177, 10.686, 12.825], [3.515, 15.254, 12.826], [6.2, 19.832, 12.82], [3.56, 3.029, 12.786], [0.907, 7.585, 12.832], [3.482, 12.152, 12.718], [6.158, 16.736, 12.79], [3.5, 21.312, 12.765], [3.471, -0.009, 12.744], [0.816, 4.577, 12.759], [3.548, 9.134, 12.885], [6.086, 13.676, 12.706], [3.527, 18.27, 12.84], [2.651, 1.553, 13.9], [5.254, 6.069, 13.81], [2.664, 10.685, 13.948], [5.277, 15.207, 13.788], [2.708, 19.817, 13.96], [5.288, 2.996, 13.903], [2.669, 7.592, 13.966], [5.237, 12.2, 13.789], [2.585, 16.721, 13.945], [5.279, 21.353, 13.794], [7.224, 18.272, 15.55], [12.051, 14.922, 15.468], [9.332, 11.697, 15.674], [9.668, 26.238, 15.464], [7.049, 23.975, 15.45], [9.667, 20.638, 15.695], [9.597, 32.026, 15.532], [12.106, 29.613, 15.701], [10.615, 17.966, 18.773], [8.615, 14.964, 18.749], [6.321, 12.118, 18.769], [12.358, 26.492, 18.721], [9.977, 23.667, 18.72], [7.573, 20.865, 18.808], [11.863, 32.132, 18.813], [9.477, 29.308, 18.777], [8.111, 17.897, 21.625], [11.08, 15.039, 21.625], [8.771, 12.182, 21.625], [9.76, 26.469, 21.625], [7.451, 23.611, 21.625], [10.42, 20.754, 21.625], [9.1, 32.183, 21.625], [12.07, 29.326, 21.625], [10.75, 17.897, 24.399], [8.441, 15.039, 24.399], [6.131, 12.182, 24.399], [12.4, 26.469, 24.399], [10.09, 23.611, 24.399], [7.781, 20.754, 24.399], [11.74, 32.183, 24.399], [9.43, 29.326, 24.399]]}, "structure_relaxed_by_DFT": {"cell_angstrom": [[5.279, 0.0, 0.0], [2.639, 22.858, 0.0], [0.0, 0.0, 29.899]], "elements": ["Ta", "Ta", "Ta", "Ta", "Ta", "Ta", "Ta", "Ta", "Ta", "Ta", "Ta", "Ta", "Ta", "Ta", "Ta", "N", "N", "N", "N", "N", "Ta", "Ta", "Ta", "Ta", "Ta", "Ta", "Ta", "Ta", "Ta", "Ta", "Ta", "Ta", "Ta", "Ta", "Ta", "N", "N", "N", "N", "N", "N", "N", "N", "N", "N", "Ta", "Ta", "Ta", "Ta", "Ta", "Ta", "Ta", "Ta", "Ta", "Ta", "Ta", "Ta", "Ta", "Ta", "Ta", "N", "N", "N", "N", "N", "Ta", "Ta", "Ta", "Ta", "Ta", "Ta", "Ta", "Ta", "Ta", "Ta", "Ta", "Ta", "Ta", "Ta", "Ta", "N", "N", "N", "N", "N", "N", "N", "N", "N", "N", "Ca", "Ca", "Ca", "Ca", "Ca", "Ca", "Ca", "Ca", "Ca", "Ca", "Ca", "Ca", "Ca", "Ca", "Ca", "Ca", "Ca", "Ca", "Ca", "Ca", "Ca", "Ca", "Ca", "Ca", "Ca", "Ca", "Ca", "Ca", "Ca", "Ca", "Ca", "Ca"], "positions_angstrom": [[1.722, 2.978, 5.5], [4.362, 7.549, 5.5], [1.722, 12.121, 5.5], [4.362, 16.693, 5.5], [7.001, 21.264, 5.5], [4.36, 1.595, 5.501], [1.721, 6.167, 5.501], [4.36, 10.738, 5.501], [7.0, 15.31, 5.501], [4.36, 19.882, 5.501], [4.482, 22.858, 5.504], [4.483, 4.571, 5.504], [1.843, 9.143, 5.504], [4.482, 13.714, 5.504], [7.122, 18.286, 5.504], [0.001, 0.0, 6.625], [2.64, 4.572, 6.625], [5.28, 9.144, 6.625], [2.64, 13.715, 6.625], [5.28, 18.287, 6.625], [0.874, 1.514, 7.87], [3.513, 6.085, 7.87], [6.152, 10.657, 7.87], [3.513, 15.229, 7.87], [6.152, 19.8, 7.87], [3.513, 3.058, 7.87], [6.152, 7.63, 7.87], [3.513, 12.202, 7.87], [6.152, 16.774, 7.87], [3.513, 21.345, 7.87], [3.531, 0.0, 7.868], [0.892, 4.572, 7.868], [3.531, 9.143, 7.868], [6.171, 13.715, 7.868], [3.531, 18.287, 7.868], [2.639, 1.524, 9.115], [5.279, 6.096, 9.115], [2.639, 10.667, 9.115], [5.279, 15.239, 9.115], [2.639, 19.811, 9.115], [5.279, 3.048, 9.115], [2.64, 7.62, 9.115], [5.279, 12.191, 9.115], [2.639, 16.763, 9.115], [5.279, 21.335, 9.115], [1.754, 3.038, 10.372], [4.4, 7.616, 10.385], [1.747, 12.187, 10.348], [4.394, 16.758, 10.374], [7.034, 21.331, 10.356], [4.396, 1.534, 10.37], [1.75, 6.097, 10.36], [4.403, 10.669, 10.384], [1.753, 15.252, 10.372], [4.401, 19.812, 10.381], [1.764, 0.001, 10.357], [4.4, 4.57, 10.36], [1.78, 9.142, 10.386], [4.392, 13.725, 10.359], [7.052, 18.289, 10.378], [0.0, 0.003, 11.533], [2.632, 4.562, 11.537], [5.295, 9.137, 11.571], [2.624, 13.72, 11.529], [5.29, 18.286, 11.56], [0.929, 1.534, 12.788], [3.512, 6.118, 12.743], [6.198, 10.686, 12.804], [3.526, 15.248, 12.827], [6.225, 19.835, 12.796], [3.568, 3.029, 12.79], [0.924, 7.583, 12.807], [3.504, 12.149, 12.71], [6.158, 16.729, 12.786], [3.527, 21.297, 12.737], [3.479, -0.009, 12.746], [0.828, 4.581, 12.762], [3.529, 9.135, 12.85], [6.096, 13.668, 12.735], [3.517, 18.245, 12.813], [2.649, 1.552, 13.926], [5.26, 6.089, 13.824], [2.691, 10.681, 13.951], [5.276, 15.215, 13.817], [2.737, 19.821, 13.944], [5.289, 3.007, 13.931], [2.69, 7.595, 13.962], [5.247, 12.169, 13.813], [2.592, 16.735, 13.955], [5.293, 21.333, 13.795], [7.313, 18.314, 15.613], [11.984, 14.967, 15.567], [9.254, 11.808, 15.721], [9.627, 26.25, 15.535], [7.011, 24.012, 15.516], [9.676, 20.789, 15.772], [9.582, 32.029, 15.563], [12.051, 29.508, 15.75], [10.579, 17.989, 18.774], [8.594, 14.95, 18.805], [6.296, 12.113, 18.783], [12.33, 26.496, 18.748], [9.947, 23.679, 18.75], [7.544, 20.88, 18.841], [11.853, 32.13, 18.799], [9.447, 29.31, 18.793], [8.098, 17.906, 21.655], [11.067, 15.049, 21.655], [8.757, 12.192, 21.655], [9.747, 26.478, 21.655], [7.438, 23.621, 21.655], [10.407, 20.763, 21.655], [9.087, 32.193, 21.655], [12.057, 29.335, 21.655], [10.737, 17.906, 24.429], [8.427, 15.049, 24.429], [6.118, 12.192, 24.429], [12.387, 26.478, 24.429], [10.077, 23.621, 24.429], [7.768, 20.763, 24.429], [11.727, 32.193, 24.429], [9.417, 29.335, 24.429]]}, "work_of_adhesion_is_capped": "The calculated work to part is larger than the metal's own work of cohesion, so the work of adhesion is the latter. The work to part is the interface's, and a margin of under about 0.1 J/m² doesn't settle which would break first.", "notes_on_the_results": {"warnings": ["The first layer's atoms have moved sideways against one another by 0.6 Å in rms, so that layer has turned or rearranged under the rest of the film, and the results are for that structure. In PET-MAD this placing takes 2.37 J/m² to part, against a median of 2.37 for all 16.", "The ceramic's top, from which the height is taken, is at its highest N, and 0.23 Å above the bare face's. Of the atoms in its outer 1 Å, 6 of 10 N have risen by 0.20 to 0.23 Å. The rest have kept their heights within 0.1 Å."]}, "run_times": ["search of a film's placings with PET-MAD (122 atoms): 59 s on 16 vCPUs (AMD EPYC).", "r²SCAN+rVV10 relaxation of a slab, 5 runs (32 to 122 atoms): 26 to 793 s each on 16 vCPUs (AMD EPYC, Intel Xeon)."]}